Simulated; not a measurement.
{"material": "Tl(0001) on CaMoO₄(001) (scheelite structure)", "family": "metal films on oxides and halides", "design": {"metal": "Tl(0001)", "substrate": "CaMoO4(001)"}, "interface": "Tl(0001) on CaMoO₄(001) (scheelite structure)", "metal_structure": "hcp", "model": "A clean film on a clean face, at 0 K. It is strained to a common cell with at least six of its atoms to a layer, and never to a smaller one or a multiple of that, even where the two lattices match, so it usually meets the face at many different sites. The work of adhesion is the work to part them, or twice the metal's surface energy if that is less. The contact angle follows from it by the Young–Dupré equation.", "method": "r²SCAN+rVV10 with PAW at 450 eV, in the DFT code. The learned potential PET-MAD searched for the face's reconstruction and the film's placing, and DFT relaxed the lowest that it found, with the ceramic's lower half held and the film's outer layers rigid. There is no dipole correction. Each material's crystal and surface energy, and an insulator's band edges, were calculated once beforehand, and aren't among this design's timed runs.", "check_against_measurements": {"summary": "The work of adhesion was compared with published wetting, mostly read at second hand (Harding 1970, Ogino 1973, Li 1992, Gladkikh 2015, and others). Nearly all is of liquid drops, whose works were divided by 0.78, the median ratio of the liquids' measured tensions to the calculated surface energies. On 46 pairs, changes were 0.73 J/m² off, against 0.84 for predicting none, but changes of substrate alone were no better than predicting none, and Fe, Co and Ni on silica came out about 1 J/m² too low. So the least change is supported only for a change of metal. A single contact angle, fitted to all pairs, does better, at 0.60. Pairs that reacted in the laboratory were left out, though some are allowed here, such as Ti on MgO. The angle was not scored, and the height and the barrier are unchecked. Three pairs that were found later, on Y₂O₃ and BaTiO₃, were missed by 0.4 to 0.6 J/m², and leave those figures nearly as they are. Only 16 of the listed crystals were compared, so the rest are unchecked, as are films of Sb, Bi and compounds.", "properties": {"work of adhesion": {"bar": "missed, with an error in a change of 0.73 J/m² where at most 0.45 was allowed, and 73% of signs right where 80% were needed", "least_change_taken_as_resolved": "0.8 J/m²"}}, "failed": {"a work of adhesion's change between two substrates": "an error in a change of 0.68 J/m², against a bar of 0.45 and 0.60 for predicting no change"}}, "known_limit": "The work to part is the strained film's, while the metal's surface energy is the unstrained one. The contact angle, the cap on the work of adhesion and any interface energy therefore mix the two, and may be biased where the strain changes the film's area by over 5%, as it does in this cell. The size of that bias wasn't calculated.", "warnings": ["A barrier below about 1 eV may be no barrier at all, since r²SCAN's Fermi level stops near its own conduction edge, which lies up to 0.8 eV below HSE06's.", "There is no Hubbard U, and no spin unless the metal is a magnet, so electrons that pass to the oxide's cations are poorly described."], "work_of_adhesion_J_per_m2": 0.33, "work_to_part_J_per_m2": 0.33, "work_to_part_before_sides_relax_J_per_m2": 0.34, "work_to_part_by_PET_MAD_J_per_m2": 0.3, "given_back_as_sides_relax_J_per_m2": {"film": 0.0, "ceramic": 0.01}, "contact_angle_degrees": 107, "metal_surface_energy_J_per_m2": 0.47, "ceramic_surface_energy_mean_of_both_faces_J_per_m2": 0.72, "first_layer_above_highest_ceramic_atom_angstrom": 2.85, "first_layer_to_nearest_ceramic_atom": {"Tl–O": {"least_angstrom": 2.94, "mean_angstrom": 3.28, "film_atoms": 12, "film_atoms_near_the_least": 7, "near_means_within_angstrom": 0.35}, "Tl–Ca": {"least_angstrom": 3.94, "mean_angstrom": 4.43, "film_atoms": 12, "film_atoms_near_the_least": 4, "near_means_within_angstrom": 0.35}, "Tl–Mo": {"least_angstrom": 3.9, "mean_angstrom": 4.41, "film_atoms": 12, "film_atoms_near_the_least": 4, "near_means_within_angstrom": 0.35}}, "in_the_top_angstrom_of_a_cell_of_the_bare_face": "2 O and 1 Mo", "area_angstrom2": 135.3, "film_principal_strains": [0.0543, 0.0145], "angle_as_laid_between_film_shortest_in_plane_bond_and_face_shortest_repeat_degrees": 14.0, "k_mesh": [4, 2, 1], "electron_barrier_with_HSE06_edges_eV": 0.49, "ceramic_HSE06_gap_on_its_mesh_eV": 4.86, "barrier_range_over_the_middle_atoms_eV": 0.07, "barrier_definition": "The bulk's HSE06 conduction edge, lined up on the electrostatic potential at the slab's middle atoms, less the slab's r²SCAN+rVV10 Fermi level. The range is the span of those atoms' line-ups. That span is between single sites of a thin, relaxed slab, and isn't the mean's error. In 173 test designs the innermost atoms alone moved the mean by at most about 0.25 eV.", "bulk_HSE06_and_r2SCAN_edges_seconds_on_16_CPUs": 61, "crystals": ["CaMoO₄ is indexed in I41/a, with a = 5.202 Å, c = 11.306 Å, as DFT relaxed it. It started from the Crystallography Open Database's entry 1570754, which PET-MAD relaxed first."], "structure_relaxed_by_PET_MAD": {"cell_angstrom": [[5.202, 5.202, 0.0], [-10.404, 15.606, 0.0], [0.0, 0.0, 32.463]], "elements": ["O", "O", "O", "O", "O", "O", "O", "O", "O", "O", "Ca", "Ca", "Ca", "Ca", "Ca", "Mo", "Mo", "Mo", "Mo", "Mo", "O", "O", "O", "O", "O", "O", "O", "O", "O", "O", "O", "O", "O", "O", "O", "O", "O", "O", "O", "O", "Ca", "Ca", "Ca", "Ca", "Ca", "Mo", "Mo", "Mo", "Mo", "Mo", "O", "O", "O", "O", "O", "O", "O", "O", "O", "O", "O", "O", "O", "O", "O", "O", "O", "O", "O", "O", "Ca", "Ca", "Ca", "Ca", "Ca", "Mo", "Mo", "Mo", "Mo", "Mo", "O", "O", "O", "O", "O", "O", "O", "O", "O", "O", "O", "O", "O", "O", "O", "O", "O", "O", "O", "O", "Ca", "Ca", "Ca", "Ca", "Ca", "Mo", "Mo", "Mo", "Mo", "Mo", "O", "O", "O", "O", "O", "O", "O", "O", "O", "O", "Tl", "Tl", "Tl", "Tl", "Tl", "Tl", "Tl", "Tl", "Tl", "Tl", "Tl", "Tl", "Tl", "Tl", "Tl", "Tl", "Tl", "Tl", "Tl", "Tl", "Tl", "Tl", "Tl", "Tl", "Tl", "Tl", "Tl", "Tl", "Tl", "Tl", "Tl", "Tl", "Tl", "Tl", "Tl", "Tl", "Tl", "Tl", "Tl", "Tl", "Tl", "Tl", "Tl", "Tl", "Tl", "Tl", "Tl", "Tl"], "positions_angstrom": [[-4.335, 14.164, 5.501], [-4.335, 19.366, 5.501], [0.867, 3.76, 5.501], [0.867, 8.962, 5.501], [-4.335, 8.962, 5.501], [-0.864, 11.847, 5.5], [-6.066, 11.847, 5.5], [-6.066, 17.049, 5.5], [-0.864, 1.443, 5.5], [-0.864, 6.645, 5.5], [-2.6, 10.404, 6.517], [-2.6, 15.606, 6.517], [-7.802, 15.606, 6.517], [2.602, 5.202, 6.517], [-2.6, 5.202, 6.517], [-5.2, 13.005, 6.484], [-5.2, 18.207, 6.484], [0.002, 2.601, 6.484], [0.002, 7.803, 6.484], [-5.2, 7.803, 6.484], [-1.29, 13.893, 7.385], [-6.492, 13.893, 7.385], [-6.492, 19.095, 7.385], [-1.29, 3.489, 7.385], [-1.29, 8.691, 7.385], [-3.909, 12.116, 7.385], [-3.909, 17.318, 7.385], [1.293, 1.712, 7.385], [1.293, 6.914, 7.385], [-3.909, 6.914, 7.385], [-3.95, 14.765, 8.304], [-9.152, 14.765, 8.304], [1.252, 4.361, 8.304], [1.252, 9.563, 8.304], [-3.95, 9.563, 8.304], [-1.25, 11.244, 8.304], [-6.452, 11.244, 8.304], [-6.452, 16.446, 8.304], [3.952, 6.042, 8.304], [-1.25, 6.042, 8.304], [-2.6, 13.005, 9.239], [-7.802, 13.005, 9.239], [-7.802, 18.207, 9.239], [2.602, 7.803, 9.239], [-2.6, 7.803, 9.239], [-5.201, 10.404, 9.254], [-5.201, 15.606, 9.254], [-10.403, 15.606, 9.254], [0.001, 5.202, 9.254], [0.001, 10.404, 9.254], [-5.996, 9.142, 10.218], [-5.996, 14.344, 10.218], [-5.996, 19.546, 10.218], [-0.794, 3.94, 10.218], [-0.794, 9.142, 10.218], [-4.408, 11.666, 10.218], [-4.408, 16.868, 10.218], [0.794, 1.262, 10.218], [0.794, 6.464, 10.218], [0.794, 11.666, 10.218], [-1.802, 11.664, 11.195], [-7.001, 11.664, 11.19], [-7.003, 16.864, 11.187], [3.401, 6.462, 11.192], [-1.801, 6.464, 11.192], [-3.4, 14.344, 11.19], [-8.603, 14.348, 11.189], [1.801, 3.944, 11.187], [1.799, 9.144, 11.189], [-3.4, 9.145, 11.193], [-5.2, 13.002, 12.082], [-5.204, 18.205, 12.078], [0.001, 2.6, 12.079], [-0.003, 7.802, 12.082], [-0.0, 13.003, 12.082], [-2.601, 10.404, 12.139], [-2.599, 15.604, 12.132], [-7.801, 15.605, 12.134], [2.599, 5.202, 12.134], [-2.602, 5.202, 12.133], [-1.351, 14.763, 13.101], [-6.55, 14.759, 13.096], [3.85, 4.36, 13.1], [-1.351, 4.363, 13.098], [-1.35, 9.564, 13.104], [-3.849, 11.245, 13.108], [-3.849, 16.444, 13.099], [-9.05, 16.448, 13.102], [1.351, 6.048, 13.1], [-3.849, 6.043, 13.102], [-3.899, 13.856, 14.081], [-9.096, 13.867, 14.064], [1.301, 3.466, 14.054], [1.308, 8.666, 14.072], [-3.901, 8.668, 14.068], [-1.296, 12.144, 14.077], [-6.508, 12.14, 14.074], [-6.501, 17.341, 14.053], [3.899, 6.942, 14.074], [-1.303, 6.95, 14.087], [-5.21, 10.401, 14.844], [-5.201, 15.605, 14.829], [-5.201, 20.806, 14.838], [-0.003, 5.201, 14.832], [0.006, 10.404, 14.846], [-2.599, 12.996, 14.965], [-7.802, 13.008, 14.956], [-7.802, 18.206, 14.935], [2.603, 7.804, 14.959], [-2.606, 7.814, 14.965], [-3.434, 11.808, 15.976], [-3.459, 17.04, 15.966], [-8.64, 17.039, 15.958], [1.752, 6.62, 15.966], [-3.456, 6.643, 15.971], [-1.758, 14.174, 15.976], [-6.953, 14.196, 15.958], [3.446, 3.768, 15.956], [-1.746, 3.778, 15.965], [-1.77, 9.005, 15.974], [0.15, 13.046, 18.749], [1.006, 9.618, 18.825], [-8.514, 21.761, 18.71], [-5.018, 20.907, 18.872], [-4.17, 17.421, 18.751], [-3.28, 13.999, 18.782], [2.724, 15.651, 18.486], [3.631, 12.158, 18.807], [-5.969, 24.336, 18.723], [-2.424, 23.505, 18.737], [-1.591, 19.984, 18.714], [-0.7, 16.564, 18.834], [0.985, 14.871, 21.508], [1.821, 11.408, 21.556], [-7.708, 23.554, 21.538], [-4.227, 22.697, 21.56], [-3.358, 19.218, 21.552], [-2.49, 15.751, 21.556], [-1.653, 12.249, 21.501], [4.417, 14.007, 21.533], [-5.093, 26.135, 21.555], [-6.83, 20.076, 21.564], [-0.754, 21.801, 21.556], [0.1, 18.344, 21.554], [0.268, 12.968, 24.205], [1.136, 9.5, 24.205], [-8.402, 21.638, 24.205], [-4.934, 20.771, 24.205], [-4.066, 17.303, 24.205], [-3.2, 13.835, 24.205], [2.87, 15.569, 24.205], [3.736, 12.101, 24.205], [-5.8, 24.239, 24.205], [-2.332, 23.372, 24.205], [-1.466, 19.904, 24.205], [-0.598, 16.436, 24.205], [0.846, 14.991, 26.963], [1.714, 11.523, 26.963], [-7.824, 23.661, 26.963], [-4.356, 22.794, 26.963], [-3.488, 19.326, 26.963], [-2.622, 15.858, 26.963], [-1.754, 12.39, 26.963], [4.314, 14.124, 26.963], [-5.222, 26.262, 26.963], [-6.956, 20.193, 26.963], [-0.888, 21.927, 26.963], [-0.02, 18.459, 26.963]]}, "structure_relaxed_by_DFT": {"cell_angstrom": [[5.202, 5.202, 0.0], [-10.404, 15.606, 0.0], [0.0, 0.0, 32.463]], "elements": ["O", "O", "O", "O", "O", "O", "O", "O", "O", "O", "Ca", "Ca", "Ca", "Ca", "Ca", "Mo", "Mo", "Mo", "Mo", "Mo", "O", "O", "O", "O", "O", "O", "O", "O", "O", "O", "O", "O", "O", "O", "O", "O", "O", "O", "O", "O", "Ca", "Ca", "Ca", "Ca", "Ca", "Mo", "Mo", "Mo", "Mo", "Mo", "O", "O", "O", "O", "O", "O", "O", "O", "O", "O", "O", "O", "O", "O", "O", "O", "O", "O", "O", "O", "Ca", "Ca", "Ca", "Ca", "Ca", "Mo", "Mo", "Mo", "Mo", "Mo", "O", "O", "O", "O", "O", "O", "O", "O", "O", "O", "O", "O", "O", "O", "O", "O", "O", "O", "O", "O", "Ca", "Ca", "Ca", "Ca", "Ca", "Mo", "Mo", "Mo", "Mo", "Mo", "O", "O", "O", "O", "O", "O", "O", "O", "O", "O", "Tl", "Tl", "Tl", "Tl", "Tl", "Tl", "Tl", "Tl", "Tl", "Tl", "Tl", "Tl", "Tl", "Tl", "Tl", "Tl", "Tl", "Tl", "Tl", "Tl", "Tl", "Tl", "Tl", "Tl", "Tl", "Tl", "Tl", "Tl", "Tl", "Tl", "Tl", "Tl", "Tl", "Tl", "Tl", "Tl", "Tl", "Tl", "Tl", "Tl", "Tl", "Tl", "Tl", "Tl", "Tl", "Tl", "Tl", "Tl"], "positions_angstrom": [[-4.335, 14.164, 5.501], [-4.335, 19.366, 5.501], [0.867, 3.76, 5.501], [0.867, 8.962, 5.501], [-4.335, 8.962, 5.501], [-0.864, 11.847, 5.5], [-6.066, 11.847, 5.5], [-6.066, 17.049, 5.5], [-0.864, 1.443, 5.5], [-0.864, 6.645, 5.5], [-2.6, 10.404, 6.517], [-2.6, 15.606, 6.517], [-7.802, 15.606, 6.517], [2.602, 5.202, 6.517], [-2.6, 5.202, 6.517], [-5.2, 13.005, 6.484], [-5.2, 18.207, 6.484], [0.002, 2.601, 6.484], [0.002, 7.803, 6.484], [-5.2, 7.803, 6.484], [-1.29, 13.893, 7.385], [-6.492, 13.893, 7.385], [-6.492, 19.095, 7.385], [-1.29, 3.489, 7.385], [-1.29, 8.691, 7.385], [-3.909, 12.116, 7.385], [-3.909, 17.318, 7.385], [1.293, 1.712, 7.385], [1.293, 6.914, 7.385], [-3.909, 6.914, 7.385], [-3.95, 14.765, 8.304], [-9.152, 14.765, 8.304], [1.252, 4.361, 8.304], [1.252, 9.563, 8.304], [-3.95, 9.563, 8.304], [-1.25, 11.244, 8.304], [-6.452, 11.244, 8.304], [-6.452, 16.446, 8.304], [3.952, 6.042, 8.304], [-1.25, 6.042, 8.304], [-2.6, 13.005, 9.239], [-7.802, 13.005, 9.239], [-7.802, 18.207, 9.239], [2.602, 7.803, 9.239], [-2.6, 7.803, 9.239], [-5.201, 10.404, 9.254], [-5.201, 15.606, 9.254], [-10.403, 15.606, 9.254], [0.001, 5.202, 9.254], [0.001, 10.404, 9.254], [-5.996, 9.142, 10.218], [-5.996, 14.344, 10.218], [-5.996, 19.546, 10.218], [-0.794, 3.94, 10.218], [-0.794, 9.142, 10.218], [-4.408, 11.666, 10.218], [-4.408, 16.868, 10.218], [0.794, 1.262, 10.218], [0.794, 6.464, 10.218], [0.794, 11.666, 10.218], [-1.798, 11.648, 11.147], [-6.998, 11.649, 11.145], [-7.0, 16.85, 11.143], [3.402, 6.446, 11.147], [-1.799, 6.449, 11.148], [-3.402, 14.358, 11.148], [-8.606, 14.362, 11.145], [1.797, 3.957, 11.143], [1.798, 9.157, 11.146], [-3.403, 9.159, 11.148], [-5.198, 13.002, 12.104], [-5.201, 18.207, 12.1], [-0.003, 2.6, 12.101], [-0.001, 7.804, 12.106], [0.001, 13.004, 12.105], [-2.599, 10.403, 12.123], [-2.597, 15.605, 12.12], [-7.801, 15.606, 12.12], [2.598, 5.201, 12.12], [-2.602, 5.202, 12.12], [-1.348, 14.75, 13.072], [-6.553, 14.744, 13.067], [3.848, 4.344, 13.07], [-1.352, 4.347, 13.072], [-1.348, 9.547, 13.073], [-3.849, 11.26, 13.074], [-3.848, 16.461, 13.069], [-9.052, 16.462, 13.07], [1.349, 6.06, 13.069], [-3.851, 6.056, 13.072], [-3.893, 13.887, 13.989], [-9.098, 13.891, 13.979], [1.302, 3.492, 13.966], [1.307, 8.69, 13.985], [-3.894, 8.693, 13.982], [-1.301, 12.114, 13.976], [-6.506, 12.114, 13.978], [-6.507, 17.313, 13.964], [3.896, 6.915, 13.982], [-1.307, 6.919, 13.992], [-5.202, 10.403, 14.853], [-5.199, 15.605, 14.835], [-5.202, 20.806, 14.847], [-0.002, 5.202, 14.843], [0.005, 10.405, 14.851], [-2.595, 12.996, 14.87], [-7.8, 13.004, 14.862], [-7.805, 18.205, 14.847], [2.602, 7.802, 14.87], [-2.602, 7.81, 14.877], [-3.44, 11.838, 15.884], [-3.456, 17.051, 15.873], [-8.654, 17.057, 15.866], [1.745, 6.641, 15.876], [-3.463, 6.662, 15.888], [-1.738, 14.146, 15.884], [-6.944, 14.162, 15.869], [3.451, 3.745, 15.867], [-1.743, 3.752, 15.881], [-1.751, 8.97, 15.886], [0.259, 13.003, 18.722], [1.137, 9.542, 18.738], [-8.387, 21.664, 18.74], [-4.923, 20.839, 18.776], [-4.078, 17.367, 18.752], [-3.218, 13.917, 18.73], [2.821, 15.6, 18.64], [3.726, 12.118, 18.725], [-5.824, 24.254, 18.758], [-2.326, 23.422, 18.738], [-1.502, 19.944, 18.754], [-0.637, 16.518, 18.76], [0.874, 14.971, 21.391], [1.74, 11.508, 21.405], [-7.814, 23.658, 21.403], [-4.329, 22.763, 21.412], [-3.464, 19.31, 21.422], [-2.588, 15.837, 21.414], [-1.73, 12.354, 21.382], [4.326, 14.096, 21.38], [-5.193, 26.231, 21.415], [-6.914, 20.166, 21.411], [-0.856, 21.902, 21.423], [0.008, 18.422, 21.417], [0.267, 12.956, 23.951], [1.134, 9.488, 23.951], [-8.403, 21.626, 23.951], [-4.935, 20.759, 23.951], [-4.068, 17.291, 23.951], [-3.201, 13.823, 23.951], [2.868, 15.557, 23.951], [3.735, 12.089, 23.951], [-5.802, 24.227, 23.951], [-2.334, 23.36, 23.951], [-1.467, 19.892, 23.951], [-0.6, 16.424, 23.951], [0.845, 14.979, 26.71], [1.712, 11.511, 26.71], [-7.825, 23.649, 26.71], [-4.357, 22.782, 26.71], [-3.49, 19.314, 26.71], [-2.623, 15.846, 26.71], [-1.756, 12.378, 26.71], [4.313, 14.112, 26.71], [-5.224, 26.25, 26.71], [-6.958, 20.181, 26.71], [-0.889, 21.915, 26.71], [-0.022, 18.447, 26.71]]}, "run_times": ["search of a film's placings with PET-MAD (168 atoms): 166 s on 16 vCPUs (AMD EPYC).", "r²SCAN+rVV10 relaxation of a slab, 5 runs (48 to 168 atoms): 63 to 665 s each on 16 vCPUs (AMD EPYC, Intel Xeon).", "r²SCAN+rVV10 levels of a slab (168 atoms): 190 s on 16 vCPUs (Intel Xeon)."]}